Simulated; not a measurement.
{"formula": "CuGaSeS", "space_group": "I2_12_12_1", "property": "lattice thermal conductivity", "of": {"temperature_K": 300}, "method": {"name": "the phonons' Boltzmann equation with three-phonon, four-phonon and isotope scattering, and wave-like tunnelling between branches, on forces from r²SCAN", "program": "The DFT code, phono3py 4.13 and FourPhonon 1.3, with our own scripts for the force constants", "known_error": "In our test of r²SCAN near 300 K on 44 crystals that are bonded in three dimensions, it lay typically 13% above single crystals' measured values and 50% above polycrystals', and one in ten was off by a factor of 2."}, "notes": ["Se and S are ordered here on sites with like surroundings, over which a real sample may mix them at random. The conductivity is the ordered model's. Scattering by disorder is left out, so the disordered alloy's may be several times lower, above all where it mixes unlike masses.", "The conductivity is a mean over directions, for the perfect lattice as it is at 0 K, whether or not that survives to this temperature.", "The force constants were fitted to the forces in 178 randomly displaced supercells, with Born charges found by perturbation theory with r²SCAN.", "The strongest bonds set the cubic forces' share, which says little of a loosely held atom.", "The carriers' medians are weighted by the heat that each mode carries, and that of the free path needn't be the product of the other two. These medians follow whichever modes still carry the heat, so more scattering can raise them.", "Branches are counted from the lowest at each wavevector.", "The phonons' mesh has 1,210 wavevectors, and a listed mode's share of the heat is that of all its equivalent wavevectors together. The modes nearest Γ also stand for the longer waves that the mesh misses, so their shares, and those of the lowest frequencies, depend on the mesh.", "Tunnelling between branches is in the conductivity, and is left out of the shares of the heat and of the medians.", "The grains' walls are taken to scatter every phonon. The values by axis within one grain have the bulk crystal's tunnelling.", "Wavevectors q are in the reciprocal axes of the conventional cell.", "The remaining notes are on the crystal's structure and ground state.", "r²SCAN puts Cu's and Ag's filled d levels too high, so such a compound's gap is typically 0.6 to 1.1 eV too narrow, and can close."], "structure": {"cell": {"a": 5.437, "b": 5.477, "c": 10.821}, "sites": [["Cu", "4c", 0, 0.25, 0.1101], ["Ga", "4c", 0, 0.25, 0.6216], ["Se", "4a", 0.7593, 0, 0.25], ["S", "4b", 0.25, 0.9949, 0]], "relaxed_in": "r²SCAN", "starting_structure": "a calculated one from the Materials Project"}, "values": {"conductivity_W_per_m_K": 7.1, "conductivity_by_axis_W_per_m_K": {"a": 6.8, "b": 7.2, "c": 7.1}, "isotopically_pure_conductivity_W_per_m_K": 7.1, "conductivity_in_100_nm_grains_W_per_m_K": 3.0, "conductivity_by_axis_within_one_100_nm_grain_W_per_m_K": {"a": 2.9, "b": 3.2, "c": 2.9}, "frequency_below_which_heat_is_carried_in_100_nm_grains_cm-1": {"50%": 50, "90%": 95}, "percent_of_heat_by_the_lowest_three_branches_in_100_nm_grains": 82, "lattice_thermal_diffusivity_mm2_per_s": 3.7, "isochoric_heat_capacity_MJ_per_m3_K": 1.9, "heat_carriers": {"median_free_path_nm": 160, "median_speed_km_per_s": 2.5, "median_lifetime_ps": 58, "percent_of_heat_capacity_that_carries_half_the_heat": 0.39}, "frequency_below_which_heat_is_carried_cm-1": {"50%": 35, "90%": 63}, "percent_of_heat_by_frequency_cm-1": {"0 to 20": 19, "20 to 30": 22, "30 to 40": 17, "40 to 50": 16, "50 to 60": 13, "60 to 70": 5, "70 to 80": 2, "80 to 90": 1, "90 to 100": 1, "over 100": 4}, "percent_of_heat_by_branch": {"1": 39, "2": 31, "3": 22, "4": 1, "5": 1, "6": 1, "7 to 24": 5}, "modes_that_carry_the_most_heat": [{"branch": 3, "at": "q = (0, 0, 1/5)", "equivalent_wavevectors": 2, "frequency_cm-1": 28, "speed_km_per_s": 4.5, "lifetime_ps": 150, "percent_of_heat": 3.8}, {"branch": 3, "at": "q = (1/11, 0, 0)", "equivalent_wavevectors": 2, "frequency_cm-1": 25, "speed_km_per_s": 4.5, "lifetime_ps": 160, "percent_of_heat": 3.5}, {"branch": 3, "at": "q = (0, 1/11, 0)", "equivalent_wavevectors": 2, "frequency_cm-1": 25, "speed_km_per_s": 4.5, "lifetime_ps": 130, "percent_of_heat": 2.9}, {"branch": 2, "at": "q = (1/11, 0, 0)", "equivalent_wavevectors": 2, "frequency_cm-1": 18, "speed_km_per_s": 2.8, "lifetime_ps": 290, "percent_of_heat": 2.5}, {"branch": 1, "at": "q = (0, 1/11, 1/5)", "equivalent_wavevectors": 4, "frequency_cm-1": 17, "speed_km_per_s": 2.0, "lifetime_ps": 300, "percent_of_heat": 2.5}, {"branch": 3, "at": "q = (1/11, 1/11, 0)", "equivalent_wavevectors": 4, "frequency_cm-1": 39, "speed_km_per_s": 4.8, "lifetime_ps": 58, "percent_of_heat": 2.5}, {"branch": 1, "at": "q = (1/11, 0, 1/5)", "equivalent_wavevectors": 4, "frequency_cm-1": 16, "speed_km_per_s": 2.0, "lifetime_ps": 290, "percent_of_heat": 2.3}, {"branch": 1, "at": "q = (0, 1/11, 0)", "equivalent_wavevectors": 2, "frequency_cm-1": 17, "speed_km_per_s": 3.0, "lifetime_ps": 220, "percent_of_heat": 2.1}], "heat_capacity_weighted_anharmonic_linewidth_percent_of_frequency": 2.3, "cubic_forces_at_classical_thermal_displacements_percent_of_harmonic": 21, "four_phonon_percent_of_heat_carrying_phonons_scattering": 13, "tunnelling_percent_of_conductivity": 2}, "ground_state": {"method": "r²SCAN", "program": "dft", "energy_above_hull_meV_per_atom": 8, "magnetic_order": "none"}, "notes_on_the_results": {"notes": ["The conductivity would be 16% higher without four-phonon scattering, and 1% lower in the relaxation-time approximation.", "Our own correction for the longest sound waves, which phono3py's mesh samples poorly, gives 17% of the conductivity.", "Tunnelling isn't calculated again for the mean values without four-phonon scattering, with one isotope of each element and in grains, but is held at 0.12 W/(m K).", "By the fitted force constants, the lowest optical mode at Γ is 68 cm⁻¹, with 65% of its kinetic energy on Cu, 17% on Se and 10% on Ga; and the lowest mode of the waves that double the cell, at q = (1/2, 1/2, 0), is 58 cm⁻¹, with 42% of its kinetic energy on Cu, 42% on Se and 15% on Ga.", "A separate calculation of its harmonic spectrum, by frozen waves, found no imaginary mode at its own wavevectors."]}, "run_times": {"this_property": ["Drawing of randomly displaced supercells: 1 s on 4 vCPUs (AMD EPYC).", "r²SCAN single point, 78 runs: from 10 s (40 atoms, 12 k-points) to 91 s (40 atoms, 24 k-points) on 16 vCPUs, summing to 21 min.", "r²SCAN single point, 104 runs: from 17 s (24 atoms, 9 k-points) to 42 s (40 atoms, 2×2×2 k-mesh) on 4 vCPUs (AMD EPYC), summing to 55 min.", "r²SCAN DFPT permittivity and Born charges with their ground state (8 atoms, 128 k-points, 10×10×10 k-mesh for the density and further k-points of its own for the field's response): 82 s on 16 vCPUs (AMD EPYC).", "phono3py and FourPhonon, phonon Boltzmann transport with three-phonon scattering and randomly sampled four-phonon processes, after a fit of force constants to given forces (8 atoms, 1,210 three-phonon q-points): 4.2 min on 16 vCPUs (AMD EPYC).", "Together these used 11 vCPU-hours."]}}